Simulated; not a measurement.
{"material": "Au(001) on SnO₂(100) (rutile structure)", "family": "metal films on oxides and halides", "design": {"metal": "Au(001)", "substrate": "SnO2(100)"}, "interface": "Au(001) on SnO₂(100) (rutile structure)", "metal_structure": "fcc", "model": "A clean film on a clean face, at 0 K. It is strained to a common cell with at least six of its atoms to a layer, and never to a smaller one or a multiple of that, even where the two lattices match, so it usually meets the face at many different sites. The work of adhesion is the work to part them, or twice the metal's surface energy if that is less. The contact angle follows from it by the Young–Dupré equation.", "method": "r²SCAN+rVV10 with PAW at 450 eV, in the DFT code. The learned potential PET-MAD searched for the face's reconstruction and the film's placing, and DFT relaxed the lowest that it found, with the ceramic's lower half held and the film's outer layers rigid. There is no dipole correction. Each material's crystal and surface energy, and an insulator's band edges, were calculated once beforehand, and aren't among this design's timed runs.", "check_against_measurements": {"summary": "The work of adhesion was compared with published wetting, mostly read at second hand (Harding 1970, Ogino 1973, Li 1992, Gladkikh 2015, and others). Nearly all is of liquid drops, whose works were divided by 0.78, the median ratio of the liquids' measured tensions to the calculated surface energies. On 46 pairs, changes were 0.73 J/m² off, against 0.84 for predicting none, but changes of substrate alone were no better than predicting none, and Fe, Co and Ni on silica came out about 1 J/m² too low. So the least change is supported only for a change of metal. A single contact angle, fitted to all pairs, does better, at 0.60. Pairs that reacted in the laboratory were left out, though some are allowed here, such as Ti on MgO. The angle was not scored, and the height and the barrier are unchecked. Three pairs that were found later, on Y₂O₃ and BaTiO₃, were missed by 0.4 to 0.6 J/m², and leave those figures nearly as they are. Only 16 of the listed crystals were compared, so the rest are unchecked, as are films of Sb, Bi and compounds.", "properties": {"work of adhesion": {"bar": "missed, with an error in a change of 0.73 J/m² where at most 0.45 was allowed, and 73% of signs right where 80% were needed", "least_change_taken_as_resolved": "0.8 J/m²"}}, "failed": {"a work of adhesion's change between two substrates": "an error in a change of 0.68 J/m², against a bar of 0.45 and 0.60 for predicting no change"}}, "warnings": ["A barrier below about 1 eV may be no barrier at all, since r²SCAN's Fermi level stops near its own conduction edge, which lies up to 0.8 eV below HSE06's."], "caution": "Some of these results are doubtful; see the notes after them.", "work_of_adhesion_J_per_m2": 0.79, "work_to_part_J_per_m2": 0.79, "work_to_part_before_sides_relax_J_per_m2": 0.95, "work_to_part_by_PET_MAD_J_per_m2": 0.32, "contact_angle_degrees": 116, "metal_surface_energy_J_per_m2": 1.39, "ceramic_surface_energy_mean_of_both_faces_J_per_m2": 1.69, "first_layer_above_highest_ceramic_atom_angstrom": 2.06, "first_layer_to_nearest_ceramic_atom": {"Au–O": {"least_angstrom": 2.26, "mean_angstrom": 2.68}, "Au–Sn": {"least_angstrom": 2.84, "mean_angstrom": 3.48}}, "area_angstrom2": 91.0, "film_principal_strains": [0.0158, -0.0306], "angle_as_laid_between_film_shortest_in_plane_bond_and_face_shortest_repeat_degrees": 26.3, "k_mesh": [4, 2, 1], "electron_barrier_with_HSE06_edges_eV": -0.38, "ceramic_HSE06_gap_on_its_mesh_eV": 2.92, "barrier_range_over_the_middle_atoms_eV": 0.27, "barrier_definition": "The bulk's HSE06 conduction edge, lined up on the electrostatic potential at the slab's middle atoms, less the slab's r²SCAN+rVV10 Fermi level. The range is the span of those atoms' line-ups. That span is between single sites of a thin, relaxed slab, and isn't the mean's error. In 101 test designs the innermost atoms alone moved the mean by at most about 0.25 eV.", "bulk_HSE06_and_r2SCAN_edges_seconds_on_16_CPUs": 33, "structure_relaxed_by_PET_MAD": {"cell_angstrom": [[0.0, -6.395, 0.0], [14.238, -3.197, 0.0], [0.0, 0.0, 28.891]], "elements": ["O", "O", "O", "O", "O", "O", "Sn", "Sn", "Sn", "Sn", "Sn", "Sn", "O", "O", "O", "O", "O", "O", "O", "O", "O", "O", "O", "O", "Sn", "Sn", "Sn", "Sn", "Sn", "Sn", "O", "O", "O", "O", "O", "O", "O", "O", "O", "O", "O", "O", "Sn", "Sn", "Sn", "Sn", "Sn", "Sn", "O", "O", "O", "O", "O", "O", "O", "O", "O", "O", "O", "O", "Sn", "Sn", "Sn", "Sn", "Sn", "Sn", "O", "O", "O", "O", "O", "O", "Au", "Au", "Au", "Au", "Au", "Au", "Au", "Au", "Au", "Au", "Au", "Au", "Au", "Au", "Au", "Au", "Au", "Au", "Au", "Au", "Au", "Au", "Au", "Au", "Au", "Au", "Au", "Au", "Au", "Au", "Au", "Au", "Au", "Au", "Au", "Au", "Au", "Au", "Au", "Au", "Au", "Au", "Au", "Au"], "positions_angstrom": [[5.417, -4.796, 5.5], [0.672, -4.796, 5.5], [5.417, -1.598, 5.5], [0.672, -1.598, 5.5], [10.163, -4.796, 5.5], [10.163, -7.993, 5.5], [9.555, -6.394, 6.531], [4.809, -6.394, 6.531], [9.555, -3.197, 6.531], [4.809, -3.197, 6.531], [0.063, -3.197, 6.531], [0.063, -6.394, 6.531], [8.446, -4.796, 7.392], [3.701, -4.796, 7.392], [8.446, -7.993, 7.392], [3.701, -1.598, 7.392], [13.192, -4.796, 7.392], [13.192, -7.993, 7.392], [6.149, -6.395, 8.046], [1.403, -6.395, 8.046], [6.149, -3.197, 8.046], [1.403, -3.197, 8.046], [10.895, -6.395, 8.046], [10.895, -3.197, 8.046], [7.118, -4.796, 8.936], [2.372, -4.796, 8.936], [7.118, -1.599, 8.936], [2.372, -1.599, 8.936], [11.864, -4.796, 8.936], [11.864, -7.994, 8.936], [8.041, -6.395, 9.857], [3.295, -6.395, 9.857], [8.041, -3.197, 9.857], [3.295, -3.197, 9.857], [12.787, -6.395, 9.857], [12.787, -3.197, 9.857], [5.704, -4.802, 10.473], [0.952, -4.787, 10.464], [5.702, -1.601, 10.469], [0.954, -1.591, 10.468], [10.448, -4.794, 10.455], [10.45, -7.995, 10.46], [9.478, -6.398, 11.303], [4.736, -6.4, 11.319], [9.477, -3.2, 11.304], [4.738, -3.202, 11.319], [14.217, -6.386, 11.309], [14.217, -3.187, 11.31], [8.519, -4.804, 12.217], [3.779, -4.8, 12.26], [8.517, -8.002, 12.234], [3.78, -1.6, 12.25], [13.274, -4.784, 12.262], [13.271, -7.977, 12.252], [6.046, -6.426, 12.936], [1.304, -6.378, 12.893], [6.052, -3.223, 12.921], [1.3, -3.19, 12.903], [10.797, -6.368, 12.881], [10.785, -3.18, 12.9], [7.166, -4.843, 13.7], [2.387, -4.78, 13.719], [7.165, -8.039, 13.737], [2.379, -1.583, 13.689], [11.879, -4.756, 13.725], [11.866, -7.956, 13.699], [7.855, -6.44, 14.771], [2.952, -6.39, 14.828], [7.808, -3.269, 14.792], [2.98, -3.167, 14.814], [12.413, -6.359, 14.846], [12.477, -3.138, 14.809], [16.544, -9.814, 17.129], [15.242, -7.213, 17.152], [14.002, -11.045, 17.152], [20.4, -11.214, 17.102], [19.185, -8.669, 17.122], [17.898, -12.489, 17.087], [24.319, -12.696, 17.142], [23.023, -10.095, 17.054], [21.705, -13.805, 17.134], [26.942, -11.625, 17.158], [25.593, -15.304, 17.105], [15.932, -11.718, 19.212], [14.639, -9.117, 19.223], [13.305, -6.507, 19.218], [19.78, -13.14, 19.209], [18.492, -10.557, 19.205], [17.217, -7.936, 19.222], [23.67, -14.608, 19.184], [22.371, -11.956, 19.218], [21.097, -9.349, 19.203], [26.262, -13.468, 19.232], [24.948, -10.812, 19.185], [16.557, -9.814, 21.341], [15.263, -7.198, 21.341], [13.968, -10.977, 21.341], [20.44, -11.268, 21.341], [19.146, -8.652, 21.341], [17.851, -12.43, 21.341], [24.323, -12.721, 21.341], [23.029, -10.105, 21.341], [21.734, -13.884, 21.341], [26.912, -11.558, 21.341], [25.618, -15.337, 21.341], [15.91, -11.704, 23.391], [14.616, -9.088, 23.391], [13.321, -6.472, 23.391], [19.793, -13.157, 23.391], [18.498, -10.541, 23.391], [17.204, -7.925, 23.391], [23.676, -14.61, 23.391], [22.382, -11.994, 23.391], [21.087, -9.378, 23.391], [26.265, -13.448, 23.391], [24.97, -10.832, 23.391]]}, "structure_relaxed_by_DFT": {"cell_angstrom": [[0.0, -6.395, 0.0], [14.238, -3.197, 0.0], [0.0, 0.0, 28.891]], "elements": ["O", "O", "O", "O", "O", "O", "Sn", "Sn", "Sn", "Sn", "Sn", "Sn", "O", "O", "O", "O", "O", "O", "O", "O", "O", "O", "O", "O", "Sn", "Sn", "Sn", "Sn", "Sn", "Sn", "O", "O", "O", "O", "O", "O", "O", "O", "O", "O", "O", "O", "Sn", "Sn", "Sn", "Sn", "Sn", "Sn", "O", "O", "O", "O", "O", "O", "O", "O", "O", "O", "O", "O", "Sn", "Sn", "Sn", "Sn", "Sn", "Sn", "O", "O", "O", "O", "O", "O", "Au", "Au", "Au", "Au", "Au", "Au", "Au", "Au", "Au", "Au", "Au", "Au", "Au", "Au", "Au", "Au", "Au", "Au", "Au", "Au", "Au", "Au", "Au", "Au", "Au", "Au", "Au", "Au", "Au", "Au", "Au", "Au", "Au", "Au", "Au", "Au", "Au", "Au", "Au", "Au", "Au", "Au", "Au", "Au"], "positions_angstrom": [[5.417, -4.796, 5.5], [0.672, -4.796, 5.5], [5.417, -1.598, 5.5], [0.672, -1.598, 5.5], [10.163, -4.796, 5.5], [10.163, -7.993, 5.5], [9.555, -6.394, 6.531], [4.809, -6.394, 6.531], [9.555, -3.197, 6.531], [4.809, -3.197, 6.531], [0.063, -3.197, 6.531], [0.063, -6.394, 6.531], [8.446, -4.796, 7.392], [3.701, -4.796, 7.392], [8.446, -7.993, 7.392], [3.701, -1.598, 7.392], [13.192, -4.796, 7.392], [13.192, -7.993, 7.392], [6.149, -6.395, 8.046], [1.403, -6.395, 8.046], [6.149, -3.197, 8.046], [1.403, -3.197, 8.046], [10.895, -6.395, 8.046], [10.895, -3.197, 8.046], [7.118, -4.796, 8.936], [2.372, -4.796, 8.936], [7.118, -1.599, 8.936], [2.372, -1.599, 8.936], [11.864, -4.796, 8.936], [11.864, -7.994, 8.936], [8.041, -6.395, 9.857], [3.295, -6.395, 9.857], [8.041, -3.197, 9.857], [3.295, -3.197, 9.857], [12.787, -6.395, 9.857], [12.787, -3.197, 9.857], [5.695, -4.798, 10.437], [0.941, -4.791, 10.422], [5.69, -1.602, 10.43], [0.943, -1.591, 10.427], [10.433, -4.801, 10.423], [10.432, -8.0, 10.427], [9.467, -6.414, 11.329], [4.753, -6.394, 11.338], [9.467, -3.198, 11.328], [4.75, -3.201, 11.342], [14.227, -6.384, 11.312], [14.223, -3.19, 11.315], [8.485, -4.809, 12.137], [3.747, -4.796, 12.21], [8.475, -8.011, 12.229], [3.757, -1.594, 12.181], [13.25, -4.788, 12.206], [13.25, -7.98, 12.18], [6.057, -6.42, 12.948], [1.292, -6.373, 12.901], [6.057, -3.228, 12.946], [1.296, -3.179, 12.9], [10.806, -6.38, 12.88], [10.801, -3.195, 12.893], [7.192, -4.84, 13.674], [2.392, -4.77, 13.73], [7.16, -8.039, 13.855], [2.399, -1.568, 13.663], [11.898, -4.779, 13.724], [11.892, -7.979, 13.668], [8.112, -6.387, 14.61], [3.169, -6.386, 14.687], [8.089, -3.313, 14.638], [3.178, -3.138, 14.662], [12.612, -6.398, 14.72], [12.662, -3.155, 14.685], [16.533, -9.82, 16.875], [15.275, -7.253, 16.742], [14.056, -11.083, 16.808], [20.422, -11.212, 16.521], [19.239, -8.697, 16.73], [17.979, -12.52, 16.837], [24.345, -12.693, 16.78], [23.084, -10.115, 16.758], [21.702, -13.795, 16.836], [26.969, -11.622, 16.884], [25.596, -15.248, 16.802], [15.963, -11.756, 18.843], [14.66, -9.123, 18.874], [13.341, -6.508, 18.854], [19.827, -13.136, 18.845], [18.554, -10.565, 18.822], [17.262, -7.953, 18.868], [23.669, -14.591, 18.834], [22.379, -11.938, 18.844], [21.102, -9.38, 18.807], [26.283, -13.47, 18.883], [24.965, -10.808, 18.821], [16.574, -9.821, 20.932], [15.28, -7.205, 20.932], [13.986, -10.984, 20.932], [20.458, -11.275, 20.932], [19.163, -8.659, 20.932], [17.869, -12.437, 20.932], [24.341, -12.728, 20.932], [23.046, -10.112, 20.932], [21.752, -13.891, 20.932], [26.929, -11.565, 20.932], [25.635, -15.344, 20.932], [15.927, -11.711, 22.982], [14.633, -9.095, 22.982], [13.339, -6.479, 22.982], [19.81, -13.164, 22.982], [18.516, -10.548, 22.982], [17.222, -7.932, 22.982], [23.693, -14.618, 22.982], [22.399, -12.002, 22.982], [21.105, -9.385, 22.982], [26.282, -13.455, 22.982], [24.988, -10.839, 22.982]]}, "notes_on_the_results": {"known_limit": "The size of a negative barrier is unsure. Such a value says only that this method finds no barrier, with r²SCAN+rVV10's Fermi level above even HSE06's bulk conduction edge. Electrons can then enter the ceramic and bend its bands over 1 to 3 nm, so the value depends on the depth at which it's read, which here is the middle of a thin slab. On TiO₂ and titanates, and less so on NaTaO₃ and WO₃, a negative value may come more from the line-up than from bending, as it depends on which atoms place the edge. Which atoms place the edge correctly wasn't established."}, "run_times": ["search of a film's placings with PET-MAD (116 atoms): 47 s on 16 vCPUs (Intel Xeon).", "r²SCAN+rVV10 relaxation of a slab, 5 runs (44 to 116 atoms): 35 to 600 s each on 16 vCPUs (AMD EPYC).", "r²SCAN+rVV10 levels of a slab (116 atoms): 94 s on 16 vCPUs (AMD EPYC)."]}